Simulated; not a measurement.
{"formula": "CaYO(BO3)", "space_group": "Pnma", "property": "core-level binding energy in X-ray photoemission", "of": {"line": "B 1s"}, "method": {"name": "HSE06 without the valence electrons' spin–orbit coupling, with a core electron taken out of one atom in a supercell of 84 atoms, and the valence electrons relaxed (ΔSCF)", "program": "dft", "known_error": "In our tests without moments, this calculation in HSE06 missed 25 measured lines of B to Ti by 0.45 eV on average, mostly on the low side."}, "notes": ["The hole leaves the supercell charged. The DFT code adds 0.63 eV for its periodic images, with the electrons' permittivity of 3.1 to 3.2 that it gives in r²SCAN.", "Counted from the valence band's top, an energy tells as much of that top as of the atom's charge, and a spectrum that is counted from the Fermi level would lie higher.", "The energies are the calculation's own, with no measured line to set their scale. In the supercell, the DFT code's search for a lower state of the electrons was off. Satellites, vibrations and surfaces are left out.", "The remaining notes are on the crystal's structure and ground state.", "The gap in r²SCAN is typically 20 to 30% too narrow, by our tests."], "structure": {"cell": {"a": 10.445, "b": 3.58, "c": 9.599}, "sites": [["Ca", "4c", 0.0834, 0.25, 0.1698], ["Y", "4c", 0.1126, 0.25, 0.5875], ["B", "4c", 0.1997, 0.25, 0.8685], ["O", "4c", 0.0065, 0.25, 0.3856], ["O", "4c", 0.0676, 0.25, 0.8511], ["O", "4c", 0.2511, 0.25, 0.0006], ["O", "4c", 0.2761, 0.25, 0.7502]], "relaxed_in": "r²SCAN", "starting_structure": "a calculated one from the Materials Project"}, "values": {"binding_energy_from_the_valence_band_top_eV": 188.17, "counted_from": "the valence band's top"}, "ground_state": {"method": "r²SCAN", "program": "dft", "energy_above_hull_meV_per_atom": 0, "magnetic_order": "none"}, "notes_on_the_results": {"notes": ["The same calculation in plain r²SCAN gives 189.37 eV. Part of that difference is the core's own, and alike in all of the element's crystals."]}, "run_times": {"this_property": ["HSE06 single point (28 atoms, 12 k-points): 23 s on 16 vCPUs (AMD EPYC).", "r²SCAN DFPT permittivity and Born charges with their ground state (28 atoms, 32 k-points, further k-points of its own for the field's response): 62 s on 4 vCPUs (Intel Xeon 6975P-C).", "pydefect, image-charge correction: 2 s on 4 vCPUs (AMD EPYC).", "HSE06 ΔSCF core-level binding energy from a ground state and a spin-polarised core-hole run (84 atoms, 4 k-points): 28 min on 32 vCPUs (AMD EPYC).", "r²SCAN single point (28 atoms, 12 k-points): 14 s on 4 vCPUs (AMD EPYC).", "r²SCAN ΔSCF core-level binding energy from a ground state and a spin-polarised core-hole run (84 atoms, 4 k-points): 81 s on 16 vCPUs (AMD EPYC).", "Together these used 15 vCPU-hours."]}}